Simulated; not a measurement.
{"formula": "AgRuO4", "space_group": "I4_1/a", "property": "phonon spectrum", "method": {"name": "harmonic phonons by finite displacements in r²SCAN", "program": "The DFT code for the forces and phonopy 4.13 for the interpolation, with our own scripts for the force constants and sums", "known_error": "In our tests on crystals that r²SCAN makes magnetic metals, the highest optical frequency at Γ, without any longitudinal shift, was typically 4% from the measured one and at worst 19% (12 crystals), but it gave a stable ferromagnet (hcp Co) a large imaginary mode in two programs."}, "notes": ["The force constants are from frozen waves at 8 distinct wavevectors, on a superlattice that is at least 10 Å across.", "Its magnetic state has less symmetry than its space group, as has any distortion that comes with it, which can split modes, and where it makes two kinds of one named point, the softer is listed.", "The electrons are smeared by 0.15 eV, which weakens any anomaly that comes from the Fermi surface.", "The sums over the modes are given whether or not the crystal survives to each temperature, and leave out anharmonicity, thermal expansion, the electrons' part and the spins' part.", "The k-points can move a metal's low modes far: in our tests a denser mesh raised one by half in one metal, and made a large imaginary one real in another.", "The spectrum is that of this magnetic state, and weak moments that the real metal lacks could hide an instability.", "An instability that the Fermi surface causes between the calculated wavevectors could be missed, as could a weak one to a uniform strain.", "The Debye temperature is that of a Debye spectrum with the same mean frequency, and can lie far from the usual one, which rests on the sound waves.", "The dispersion's lines are in the reciprocal axes of the conventional cell, and run from Γ up to the wave that doubles the primitive cell. A point with * is interpolated, which is least sure for the lowest branches, and can make a real mode imaginary. The moments make some equivalent directions unlike. Each line is only one of those, and its indices don't say which.", "Wavevectors q are in the reciprocal axes of the conventional cell.", "The remaining notes are on the crystal's structure and ground state.", "Without a U, r²SCAN can turn an insulating oxide or halide with moments into a metal.", "r²SCAN can give a metal moments that are too large, or that the real one lacks, and can choose the wrong order."], "caution": "Some of these results are doubtful; see the notes after them.", "values": {"has_imaginary_modes": false, "highest_frequency_cm-1": 851, "optical_frequencies_at_gamma_cm-1": [66, 76, 77, 77, 95, 95, 112, 121, 122, 150, 151, 166, 191, 198, 229, 230, 273, 282, 284, 284, 326, 333, 349, 349, 351, 699, 775, 807, 808, 814, 814, 818, 819], "frequencies_at_zone_boundary_cm-1": {"q = (0, 0, 1)": [37, 38, 57, 57, 68, 68, 79, 80, 95, 95, 113, 113, 150, 150, 161, 161, 204, 205, 260, 260, 297, 298, 298, 298, 339, 340, 353, 354, 732, 732, 800, 800, 819, 820, 822, 823], "q = (1/2, 0, 1/2)": [52, 54, 66, 70, 73, 80, 85, 91, 95, 102, 112, 117, 142, 159, 165, 177, 185, 218, 242, 260, 278, 293, 304, 314, 327, 336, 344, 359, 724, 754, 785, 796, 802, 816, 821, 851], "q = (1/2, 1/2, 0)": [54, 54, 60, 60, 66, 67, 72, 72, 117, 118, 122, 123, 159, 162, 177, 180, 201, 202, 259, 259, 261, 264, 302, 311, 333, 335, 340, 343, 727, 727, 785, 785, 825, 826, 830, 831]}, "dispersion_cm-1": {"(ζ, 0, 0)": {"ζ = 0": [0, 0, 0, 66, 76, 77, 77, 95, 95, 112, 121, 122, 150, 151, 166, 191, 198, 229, 230, 273, 282, 284, 284, 326, 333, 349, 349, 351, 699, 775, 807, 808, 814, 814, 818, 819], "ζ = 1/2*": [49, 61, 62, 63, 80, 82, 85, 91, 92, 102, 112, 115, 140, 165, 168, 179, 186, 206, 249, 261, 274, 292, 306, 316, 324, 339, 343, 359, 722, 759, 786, 792, 803, 816, 821, 851], "ζ = 1": [37, 38, 57, 57, 68, 68, 79, 80, 95, 95, 113, 113, 150, 150, 161, 161, 204, 205, 260, 260, 297, 298, 298, 298, 339, 340, 353, 354, 732, 732, 800, 800, 819, 820, 822, 823]}, "(ζ, ζ, 0)": {"ζ = 0": [0, 0, 0, 66, 76, 77, 77, 95, 95, 112, 121, 122, 150, 151, 166, 191, 198, 229, 230, 273, 282, 284, 284, 326, 333, 349, 349, 351, 699, 775, 807, 808, 814, 814, 818, 819], "ζ = 1/4*": [35, 42, 62, 68, 72, 80, 82, 85, 101, 103, 108, 124, 148, 156, 176, 177, 188, 219, 245, 255, 278, 294, 302, 307, 331, 337, 349, 350, 709, 764, 788, 799, 801, 818, 824, 844], "ζ = 1/2": [55, 55, 59, 61, 66, 67, 72, 73, 117, 117, 121, 123, 161, 161, 178, 180, 199, 203, 260, 260, 262, 263, 309, 310, 333, 334, 341, 343, 727, 729, 785, 785, 825, 827, 829, 831]}, "(0, 0, ζ)": {"ζ = 0": [0, 0, 0, 66, 76, 77, 77, 95, 95, 112, 121, 122, 150, 151, 166, 191, 198, 229, 230, 273, 282, 284, 284, 326, 333, 349, 349, 351, 699, 775, 807, 808, 814, 814, 818, 819], "ζ = 1/2*": [22, 22, 45, 64, 69, 69, 77, 97, 97, 101, 113, 114, 146, 158, 159, 178, 214, 215, 225, 281, 282, 292, 293, 312, 336, 347, 351, 351, 708, 760, 803, 803, 817, 819, 819, 821], "ζ = 1": [37, 38, 57, 57, 68, 68, 79, 80, 95, 95, 113, 113, 150, 150, 161, 161, 204, 205, 260, 260, 297, 298, 298, 298, 339, 340, 353, 354, 732, 732, 800, 800, 819, 820, 822, 823]}}, "density_of_states": {"bin_width_cm-1": 50, "percent_of_modes": [3, 21, 11, 11, 6, 9, 13, 3, 0, 0, 0, 0, 0, 0, 4, 7, 12, 0]}, "mean_frequency_cm-1": 317, "mean_frequency_by_element_cm-1": {"Ag": 79, "Ru": 244, "O": 395}, "debye_temperature_of_the_mean_frequency_K": 609, "widest_gap_cm-1": 339, "branch_groups": [{"branches": 12, "range_cm-1": [0, 127], "kinetic_energy_percent": {"Ag": 48, "Ru": 31, "O": 20}}, {"branches": 16, "range_cm-1": [136, 360], "kinetic_energy_percent": {"O": 91}}, {"branches": 8, "range_cm-1": [699, 851], "kinetic_energy_percent": {"O": 87, "Ru": 13}}], "zero_point_energy_meV_per_atom": 59.0, "vibrational_free_energy_meV_per_atom": {"50 K": 58, "100 K": 55, "200 K": 39, "298 K": 15, "600 K": -95, "1000 K": -298}, "vibrational_entropy_J_per_K_mol_atoms": {"50 K": 3.7, "100 K": 9.8, "200 K": 19.8, "298 K": 27.1, "600 K": 42.3, "1000 K": 54.4}, "isochoric_heat_capacity_J_per_K_mol_atoms": {"50 K": 6.2, "100 K": 11.6, "200 K": 17.0, "298 K": 19.8, "600 K": 23.1, "1000 K": 24.2}, "isochoric_specific_heat_at_298_K_J_per_g_K": 0.434, "mean_on_site_force_constant_N_per_m": {"Ag": 47, "Ru": 793, "O": 213}, "rms_displacement_along_one_axis_at_298_K_Å": {"Ag": 0.126, "Ru": 0.104, "O": 0.126}, "rms_displacement_along_one_axis_at_0_K_Å": {"Ag": 0.047, "Ru": 0.04, "O": 0.067}, "rms_displacement_by_axis_at_298_K_Å": {"Ag": {"c": 0.139, "perpendicular to c": 0.119}, "Ru": {"c": 0.12, "perpendicular to c": 0.095}, "O": {"c": 0.134, "perpendicular to c": 0.122}}}, "structure": {"origin_choice": 2, "cell": {"a": 5.134, "c": 11.762}, "sites": [["Ag", "4a", 0, 0.25, 0.125], ["Ru", "4b", 0, 0.25, 0.625], ["O", "16f", 0.1514, 0.0077, 0.7047]], "relaxed_in": "r²SCAN", "starting_structure": "a calculated one from the Materials Project"}, "ground_state": {"method": "r²SCAN", "program": "dft", "energy_above_hull_meV_per_atom": 15, "magnetic_order": "antiferromagnetic"}, "notes_on_the_results": {"notes": ["The zone's boundary is listed only where a wave doubles the cell. The softest mode there has 47% of its kinetic energy on Ag, 34% on Ru and 20% on O, and moves the atoms mostly perpendicular to c. O moves furthest.", "It's calculated as a metal, without LO–TO splitting, so if the real crystal has a gap, the top of each band of modes may be too low.", "The forces are those of its calculated antiferromagnetic order at 0 K.", "The remaining notes are on the crystal's structure and ground state.", "In its magnetic order, a distortion strains the crystal by up to 0.3%, which is averaged out in the structure that is given."]}, "run_times": {"this_property": ["r²SCAN single point, 163 runs (spin-polarised): from 48 s (24 atoms, 288 k-points) to 5.6 min (48 atoms, 144 k-points) on 16 vCPUs, summing to 6.3 h.", "phonopy, phonon spectrum and thermal properties from given force constants (12 atoms): 2 s on 4 vCPUs (AMD EPYC).", "phonopy, phonon density of states from given force constants (12 atoms): 2 s on 4 vCPUs (AMD EPYC).", "phonopy, phonon dispersion from given force constants (12 atoms): 1 s on 4 vCPUs (AMD EPYC).", "Together these used 102 vCPU-hours."]}}